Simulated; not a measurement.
{"material": "amorphous Ta₇₂Zr₂₃Nb₅ oxide", "nominal_atomic_percent": {"Nb": 1.48, "O": 70.46, "Ta": 21.27, "Zr": 6.79}, "how_its_cells_were_made": "The learned potential PET-MAD-S 1.6 cooled 6 melts of about 99 atoms (starting temperature 4000 to 4500 K) at 88 to 99 K/ps, with its pressure corrected to DFT's, to 45% of their starting temperature, and then to 300 K in a few ps. VASP, in r²SCAN+rVV10 without spin, then relaxed each glass's atoms and volume at 0 K. Springs kept the hot anions from pairing. So fast a quench leaves more disorder than a real glass has, and the composition may really crystallise or unmix.", "cells": 5, "density": {"method": "The volume that VASP's r²SCAN+rVV10 gave after the learned potential's quench.", "known_error": "It was 4% from the measured density (root mean square) in 45 oxide glasses and dense films.", "g_per_cm3": 6.88}, "thermal_conductivity": {"method": "Calculated by the harmonic theory of Allen and Feldman, in r²SCAN+rVV10 without spin, by our plane-wave PAW DFT code. That relaxed each cell's atoms again at its volume, to 0.003 eV/Å, and found its force constants by perturbation theory, at 500 eV and Γ. They were interpolated to 4×4×4 wavevectors, with the long-ranged forces of the Born charges. A mode's diffusivity sums its couplings to the others by the heat flux, and we gave that sum's delta function a Gaussian's standard deviation of 1.1 to 1.2 meV, which is four spacings of the lower half of the modes. The modes have Bose–Einstein statistics, and the structure is frozen at every temperature. Anharmonicity, the long free paths of sound waves, any electrons' heat and a film's interfaces are left out.", "known_error": "It usually reads low, and it failed its check on films. For about 55 bulk oxide glasses at room temperature, it gave a median 0.8 of the measured value, and 0.65 to 1.1 for eight in ten. About a quarter of those were measured as diffusivities, which we multiplied by our own heat capacities. For 19 oxide and nitride films the median was 0.8 too, but that range was 0.5 to 1.6, and it predicted the changes between one laboratory's films no better than assuming none. In–Zn and In–Ga–Zn oxides read 0.45 to 0.75, and no oxide of Hf or Zr could be checked. Other temperatures are nearly unchecked, and the cold values can be much lower still, as Si₃N₄'s was at 100 K.", "numerical_tests": "In tests on three to fourteen oxide cells each, other k-points, a higher cutoff or HSE06 moved the value at 300 K by under 2%. Twice the atoms moved Al₂O₃'s by 2%, and SiO₂'s by −1 ± 8%. VASP's force constants, with our own sum, agreed within 3% in two cells.", "cautions": ["Some of these results are doubtful; see the notes after them."], "at_300_k_w_per_m_k": 0.696, "its_standard_error_over_the_cells": 0.02, "by_cell_at_300_k_w_per_m_k": {"1": 0.72, "2": 0.717, "3": 0.712, "4": 0.719, "5": 0.614}, "thermal_diffusivity_at_300_k_mm2_per_s": 0.315, "by_temperature_w_per_m_k": {"100 K": 0.36, "150 K": 0.485, "200 K": 0.577, "250 K": 0.645, "300 K": 0.696, "400 K": 0.763, "500 K": 0.802, "600 K": 0.826}, "notes_on_the_results": {"cautions": ["In cells 1 and 5, some interpolated modes away from Γ are imaginary, and are left out.", "In cell 1, halving or doubling the Gaussian changes the value at 100 K by 12%."]}}, "minimum_thermal_conductivity": {"method": "Cahill and Pohl's formula, for comparison, with the speeds of sound from Voigt's averages of VASP's r²SCAN+rVV10 elastic constants. For those a learned potential proposed how the ions follow a strain.", "known_error": "For about 75 oxides and nitrides, the value at 300 K was a median 1.0 times the measured one, and 0.7 to 1.6 for eight in ten. Such cells' Young's moduli average about a fifth under the measured ones, so the speeds are probably a tenth low.", "longitudinal_and_transverse_speeds_km_per_s": [4.07, 2.26], "at_300_k_w_per_m_k": 0.77, "at_high_temperature_w_per_m_k": 0.83}, "thermodynamics": {"method": "Our harmonic sums over the same r²SCAN+rVV10 modes of our DFT code, at constant volume.", "known_error": "They weren't checked against measurements. They leave out anharmonicity, expansion, the glass transition and the configurational entropy.", "heat_capacity_j_per_g_k": {"100 K": 0.137, "150 K": 0.202, "200 K": 0.253, "250 K": 0.292, "300 K": 0.321, "400 K": 0.359, "500 K": 0.382, "600 K": 0.396}, "vibrational_entropy_at_300_k_j_per_k_and_mole_of_atoms": 20.0, "zero_point_energy_mev_per_atom": 71.3}, "vibrations": {"method": "Our sums over the same harmonic r²SCAN+rVV10 modes and Allen–Feldman diffusivities of our DFT code, with the cells pooled. A participation ratio is 1 where all atoms share a mode's energy equally.", "known_error": "They weren't checked against measurements. In four cells of various glasses, VASP's wavenumbers agreed within about 5 cm⁻¹ (root mean square). So small a cell describes the lowest band poorly, and overstates a localised mode's participation ratio.", "columns": ["per cent of the modes", "their mean diffusivity in mm²/s", "per cent of the conductivity at 300 K", "their mean participation ratio at Γ", "per cent of the infrared intensity at Γ, by the Born charges of every cell"], "by_wavenumber_per_cm": {"0 to 100": [10.5, 0.541, 24.1, 0.25, 0.7], "100 to 200": [17.6, 0.339, 24.4, 0.35, 4.3], "200 to 300": [16.4, 0.281, 17.6, 0.38, 12.1], "300 to 400": [13.8, 0.265, 12.5, 0.36, 15.8], "400 to 500": [12.4, 0.211, 7.8, 0.28, 14.9], "500 to 600": [8.7, 0.225, 4.9, 0.2, 17.4], "600 to 700": [8.3, 0.272, 4.6, 0.23, 20.2], "700 to 800": [4.3, 0.267, 1.8, 0.19, 7.8], "800 to 900": [4.4, 0.329, 1.8, 0.22, 4.5], "900 to 1000": [3.5, 0.154, 0.5, 0.12, 2.1], "1000 to 1100": [0.2, 0.016, 0.0, 0.05, 0.1]}}, "dielectric_response": {"method": "Perturbation theory in r²SCAN+rVV10 by our DFT code, on a shifted 2×2×2 mesh, with the ions' part from the harmonic modes at Γ. One soft mode can dominate that part in a cell, so these are medians over every cell.", "known_error": "These weren't themselves checked against measurements. In 356 oxide cells both constants were a median 2% above those of a method in VASP, whose static constant erred by about 25% against measured oxides. That one was 1.6 to 1.8 times too high for five of nine films with much La or Zr, and only 0.4 to 0.6 of the four highest measured constants, those of Nb₂O₅, SrTa₂O₆, LaLuO₃ and a bismuth borate.", "electronic_dielectric_constant": 4.31, "static_dielectric_constant": 19.3, "mean_born_charges_e": {"Nb": 5.39, "O": -2.48, "Ta": 6.08, "Zr": 5.51}}, "notes_on_the_results": {"remarks": ["One melt gave no relaxation. The relaxation stalled."]}, "run_times": ["r²SCAN+rVV10 relaxation, perturbation theory with a field and Allen–Feldman sums in our DFT code, 5 runs (98 to 102 atoms): 494 to 719 s each on 16 vCPUs (AMD EPYC)."]}